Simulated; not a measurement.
{"formula": "YIrF6", "space_group": "R-3", "property": "Bader charges", "method": {"name": "r²SCAN, with Bader's analysis of the density", "program": "our DFT code", "known_error": "In our tests on over 100 crystals, our DFT code's and VASP's mean charges of an element differed by 0.01 e in the median, and by about 0.3 e at most, in perchlorates, where our DFT code's match a calculation with all the electrons."}, "notes": ["A Bader charge is not an oxidation state: in a salt it's usually smaller, and in an alloy it also counts how the atoms share the space.", "Our own script averages the atoms' charges, and gives any maximum of the density on a bond between two like atoms of a non-metal or metalloid to those atoms.", "The values leave out spin–orbit coupling.", "The remaining notes are on the crystal's structure and ground state.", "In our tests on compounds of Rh, Ir, Pd, Pt or Au with oxygen or a halogen, the gap in r²SCAN was typically 30 to 50% narrower than HSE06's, which may itself be too wide.", "With spin–orbit coupling a gap in r²SCAN is usually too narrow, so it needn't be nearer the real one than the gap without."], "structure": {"cell": {"a": 5.279, "c": 14.838}, "sites": [["Y", "3a", 0, 0, 0], ["Ir", "3b", 0, 0, 0.5], ["F", "18f", 0.0193, 0.3719, 0.2474]], "relaxed_in": "r²SCAN", "starting_structure": "a calculated one from the Alexandria database"}, "values": {"mean_charges_e": {"Y": 2.43, "Ir": 1.8, "F": -0.7}, "mean_basin_volumes_Å3": {"Y": 12.6, "Ir": 14.0, "F": 15.4}}, "ground_state": {"method": "r²SCAN", "program": "our DFT code", "energy_above_hull_meV_per_atom": 73, "magnetic_order": "none"}, "run_times": {"this_property": ["Our DFT code, r²SCAN single point with Bader charges (8 atoms, 7×7×7 k-mesh): 9 s on 4 vCPUs (AMD EPYC)."]}}